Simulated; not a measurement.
{"formula": "NaZnZr2F11", "space_group": "C2/m", "property": "large polarons", "method": {"name": "r²SCAN, by Fröhlich's model and Feynman's solution of it, from the band masses, the Born charges and the vibrations at Γ", "program": "dft", "known_error": "In our tests on six simple semiconductors and halides, the electrons' coupling lay within 20% of the value that follows from measurements in five (listed by Devreese, arXiv:cond-mat/0004497) and was half of it in CuCl (whose measured phonon we took from memory), and holes, edges of d or f bands and compounds of Pb, Bi or Po weren't tested."}, "notes": ["Masses are in electron masses, at the polar phonons' energy from each band edge, and α is the Fröhlich coupling. The model leaves out short-range forces, which can trap a carrier whatever its α.", "Here k is in the reciprocal vectors of the cell that is given.", "The remaining notes are on the crystal's structure and ground state.", "The gap of a halide in r²SCAN is typically 25 to 35% too narrow, by our tests."], "caution": "Some of these results are doubtful; see the notes after them.", "structure": {"cell": {"a": 9.111, "b": 6.712, "c": 7.77, "beta": 116.36}, "sites": [["Na", "2a", 0, 0, 0], ["Zn", "2c", 0, 0, 0.5], ["Zr", "4i", 0.4935, 0, 0.764], ["F", "2d", 0, 0.5, 0.5], ["F", "4g", 0, 0.3277, 0], ["F", "4i", 0.2456, 0, 0.6506], ["F", "4i", 0.2673, 0, 0.1068], ["F", "8j", 0.0171, 0.2043, 0.3133]], "relaxed_in": "r²SCAN", "starting_structure": "a measured one from the Crystallography Open Database"}, "values": {"electron_frohlich_coupling": null, "electron_polaron_binding_meV": null, "electron_polaron_mass_m_e": null, "hole_frohlich_coupling": null, "hole_polaron_binding_meV": null, "hole_polaron_mass_m_e": null, "mean_longitudinal_polar_phonon_meV": null}, "ground_state": {"method": "r²SCAN", "program": "dft", "energy_above_hull_meV_per_atom": 4, "magnetic_order": "none"}, "notes_on_the_results": {"notes": ["A vibration at Γ is imaginary, at 66i cm⁻¹, so the crystal would distort. That vibration's kinetic energy is 87% Na.", "ε∞ is 2.22. What follows is for the undistorted crystal, and leaves out any vibration that stays imaginary with the long wave's own field. By the others, 1/ε∞ − 1/ε₀, as a mean over directions, is 0.358. The longitudinal polar modes that screen most lie between 5 and 81 meV. One mean stands for them only roughly. Of all this, only ε∞ counts as a value.", "Electrons, at the zone-boundary point k = (1, 0, 0): the conductivity mass is 4.7, and α uses ⟨√m⟩² = 9.3. Summed over the polar modes, α is 20.37, and with a mean phonon of 42 meV the length √(ħ/2mω) is 3.1 Å. The polaron is bound by 1950 meV, and its mass is 200000. With the band's anisotropy, the coupling is taken to add to the polaron's mass as α = 38.74 would in a round band. By direction and band, the masses run from about 1.7 to 51 or more, so one mass stands for them only roughly. The polaron's binding and mass are unsure, since so strongly coupled a carrier may well trap itself and hop, which a large polaron's model doesn't describe. None of these numbers for the electrons counts as a value, since the crystal would distort.", "Holes, at the zone-boundary point k = (1, 0, −0.5): the conductivity mass is 2.4, and α uses ⟨√m⟩² = 4.6. Summed over the polar modes, α is 16.27, and with a mean phonon of 38 meV the length √(ħ/2mω) is 4.7 Å. The polaron is bound by 1170 meV, and its mass is 23000. With the band's anisotropy, the coupling is taken to add to the polaron's mass as α = 26.75 would in a round band. By direction and band, the masses run from about 0.88 to 30 or more, so one mass stands for them only roughly. The polaron's binding and mass are unsure, since so strongly coupled a carrier may well trap itself and hop, which a large polaron's model doesn't describe. None of these numbers for the holes counts as a value, since the crystal would distort, and since in r²SCAN another valley at the zone-boundary point k = (0, 0, 0.5), or a flat stretch of the band, lies within 0.05 eV of their edge, and the model leaves that out."]}, "run_times": {"this_property": ["r²SCAN DFPT Γ-point phonons, permittivity and Born charges with their ground state (15 atoms, 48 k-points, further k-points of its own for the field's response): 30 s on 16 vCPUs (AMD EPYC).", "r²SCAN single point with band energies, 2 runs (15 atoms, 48 k-points, bands at 105 k-points): 7 to 9 s each on 16 vCPUs (AMD EPYC).", "r²SCAN single point with band energies, 6 runs (15 atoms, 48 k-points): from 7 s (bands at 8 k-points) to 15 s (bands at 45 k-points) on 4 vCPUs (AMD EPYC), summing to 65 s.", "Together these used 17 vCPU-minutes."]}}